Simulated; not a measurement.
{"formula": "Tl3ScSe3", "space_group": "P2_1/m", "property": "relaxed structure and formation energy", "method": {"name": "r²SCAN+rVV10", "program": "our DFT code"}, "notes": ["A learned potential took the relaxation's first steps, and DFT finished it. No distortion of lower symmetry was looked for, except any that an order of spins or orbitals brings, so the crystal may be unstable against one.", "The values with spin–orbit coupling rest on a further run, with no atom moved. All the others leave it out. In our tests on six compounds, our DFT code and VASP differed by 0.01 eV per atom on average in the coupling's effect on the formation energy.", "The hull is built from a list of measured and predicted phases of these elements, in the same method. Most of those were relaxed by a learned potential and then loosely by DFT, which in a few left the potential's cell as it was.", "In our tests the cohesive energies of 22 transition metals missed by 0.4 eV per atom on average, and a compound carries its elements' errors in proportion.", "Without spin–orbit coupling, which lowers free atoms of Tl, Pb, Bi and Po, the cohesive energy is too high.", "A label such as Tl1 counts that element's sites, in the structure's order.", "The formation energy is relative to hcp Tl, hcp Sc (ferromagnetic in r²SCAN+rVV10, unlike the real metal; the moments lower that metal by about 40 meV per Sc atom) and trigonal Se.", "Our list of phases has no other structure of this formula, so none was compared.", "Without spin–orbit coupling, a narrow gap in r²SCAN+rVV10 of a compound of Sb, Te, Hg or Tl can be too wide as well as too narrow.", "With spin–orbit coupling a gap in r²SCAN+rVV10 is usually too narrow, so it needn't be nearer the real one than the gap without."], "caution": "Some of these results are doubtful; see the notes after them.", "values": {"formation_energy_eV_per_atom": -1.009, "energy_above_hull_meV_per_atom": 5, "cohesive_energy_eV_per_atom": 3.78, "band_gap_eV": 0.62, "gap_is_direct": false, "least_direct_gap_eV": 1.45, "density_g_per_cm3": 7.35, "volume_Å3_per_atom": 28.9, "magnetic_order": "none", "formation_energy_with_spin_orbit_eV_per_atom": -0.96, "band_gap_with_spin_orbit_eV": 0.51, "least_direct_gap_with_spin_orbit_eV": 1.24, "dimensions_of_bonding": 3, "is_polar": false, "nearest_neighbours_Å": {"Sc–Se": 2.7, "Tl–Se": 2.98}, "neighbours": {"Tl1": "5 Se (1 at 3.01, 2 at 3.20 and 2 at 3.23 Å)", "Tl2": "3 Se (2 at 2.98 and 1 at 3.01 Å) [TlSe₃ trigonal pyramid]", "Tl3": "4 Se (2 at 2.99, 1 at 3.14 and 1 at 3.28 Å) [TlSe₄, all to one side, with angles of 78, 84, 86 and 158°]", "Sc": "6 Se (1 at 2.70, 1 at 2.71 and 4 at 2.73 Å) [ScSe₆ octahedron, angles 86 to 94°]", "Se1": "2 Sc at 2.73 Å (94° apart) and 4 Tl (2 at 3.01 and 2 at 3.23 Å)", "Se2": "1 Sc at 2.71 Å and 5 Tl (2 at 2.98, 2 at 2.99 and 1 at 3.28 Å)", "Se3": "3 Sc (1 at 2.70 and 2 at 2.73 Å) and 3 Tl (1 at 3.14 and 2 at 3.20 Å)"}, "shortest_distances_of_other_pairs_Å": {"Tl–Tl": 3.83, "Sc–Sc": 3.97}, "lowest_mixture_of_other_formulas": [{"formula": "TlScSe2", "space_group": "R-3m", "share_of_atoms": 0.571, "formation_energy_eV_per_atom": -1.457, "structure_is_from": "the Materials Project"}, {"formula": "Tl2Se", "space_group": "P3", "share_of_atoms": 0.429, "formation_energy_eV_per_atom": -0.424, "structure_is_by_analogy": true}], "energy_above_that_mixture_meV_per_atom": 5}, "structure": {"cell": {"a": 8.65, "b": 4.009, "c": 11.694, "beta": 93.85}, "sites": [["Tl", "2e", 0.109, 0.25, 0.3487], ["Tl", "2e", 0.1594, 0.25, 0.8617], ["Tl", "2e", 0.6674, 0.25, 0.8821], ["Sc", "2e", 0.6113, 0.25, 0.3842], ["Se", "2e", 0.1733, 0.25, 0.6049], ["Se", "2e", 0.5875, 0.25, 0.1519], ["Se", "2e", 0.6032, 0.25, 0.6148]], "relaxed_in": "r²SCAN+rVV10", "before_relaxation": {"source": "a calculated one from the Alexandria database", "space_group": "P2_1/m", "cell": {"a": 8.854, "b": 4.076, "c": 11.973, "beta": 91.72}, "sites": [["Tl", "2e", 0.1155, 0.25, 0.3596], ["Tl", "2e", 0.1541, 0.25, 0.8613], ["Tl", "2e", 0.651, 0.25, 0.8767], ["Sc", "2e", 0.6121, 0.25, 0.384], ["Se", "2e", 0.1763, 0.25, 0.6098], ["Se", "2e", 0.5972, 0.25, 0.1549], ["Se", "2e", 0.5981, 0.25, 0.6116]]}}, "notes_on_the_results": {"notes": ["With a gap as narrow as this crystal's, r²SCAN+rVV10 can put the wrong valley lowest, as it does in Ge.", "Through its 5 Se, Tl1 shares edges with 4 Tl and 4 Sc, and corners with 5 Tl (Tl–Se–Tl 76 to 167°) and 4 Sc. Through its 3 Se, Tl2 shares edges with 1 Tl and 2 Sc, and corners with 9 Tl (Tl–Se–Tl 75 to 169°). Through its 4 Se, Tl3 shares edges with 3 Tl and 2 Sc, and corners with 8 Tl (Tl–Se–Tl 75 to 169°) and 2 Sc. Through its 6 Se, Sc shares edges with 8 Tl and 4 Sc, and corners with 6 Tl.", "No moments survive from a start with parallel spins.", "The band gap is indirect, from the zone-boundary point k = (0.5, 0, 0) to a point near k = (0, 0.46, 0). The least direct gap lies at the zone-boundary point k = (0.5, 0, −0.5). Here k is in the reciprocal axes of the conventional cell."], "on_the_method": {"known_error": "On compounds with a large volume per atom in our tests, it missed measured formation enthalpies by 0.06 eV per atom and volumes by 1.7% on average. Its competing phases and elements may have used any of our builds. Put on one zero, their energies agreed within 0.13 meV per atom in nine of ten, but about one magnetic run in fifty ended in another state."}}, "run_times": {"relaxation_and_ground_state": ["The learned potential PET-MAD, first guess at the structure, which DFT may not use (14 atoms): 17 s on 4 vCPUs (AMD EPYC).", "Our DFT code, r²SCAN+rVV10 single point, 3 runs (14 atoms): from 23 s (30 k-points) to 33 s (128 k-points) on 4 vCPUs (Intel Xeon), summing to 84 s.", "Our DFT code, r²SCAN+rVV10 relaxation (14 atoms, 48 k-points, 7 steps): 58 s on 4 vCPUs (Intel Xeon Platinum 8375C).", "Our DFT code, r²SCAN+rVV10 relaxation (14 atoms, 100 k-points, 2 steps): 14 s on 16 vCPUs (Intel Xeon).", "Our DFT code, r²SCAN+rVV10 single point with band energies, 3 runs (14 atoms, 60 k-points): from 31 s (bands at 24 k-points) to 72 s (bands at 122 k-points) on 4 vCPUs (Intel Xeon), summing to 2.3 min.", "Our DFT code, r²SCAN+rVV10+SOC single point with band energies, 2 runs (14 atoms, 30 k-points): 13 s (with a search for the band edges over many further k-points) and 22 s (bands at 13 k-points) on 16 vCPUs.", "Together these used 33 vCPU-minutes."]}}